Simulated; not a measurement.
{"formula": "GeO", "space_group": "P2_12_12_1", "property": "large polarons", "method": {"name": "r²SCAN, by Fröhlich's model and Feynman's solution of it, from the band masses, the Born charges and the vibrations at Γ", "program": "dft", "known_error": "In our tests on six simple semiconductors and halides, the electrons' coupling lay within 20% of the value that follows from measurements in five (listed by Devreese, arXiv:cond-mat/0004497) and was half of it in CuCl (whose measured phonon we took from memory), and holes, edges of d or f bands and compounds of Pb, Bi or Po weren't tested."}, "notes": ["Masses are in electron masses, at the polar phonons' energy from each band edge, and α is the Fröhlich coupling. The model leaves out short-range forces, which can trap a carrier whatever its α.", "Here k is in the reciprocal vectors of the cell that is given.", "The remaining notes are on the crystal's structure and ground state.", "The gap in r²SCAN is typically 20 to 30% too narrow, by our tests."], "caution": "Some of these results are doubtful; see the notes after them.", "structure": {"cell": {"a": 4.622, "b": 5.033, "c": 10.605}, "sites": [["Ge", "4a", 0.1152, 0.0017, 0.4859], ["Ge", "4a", 0.2163, 0.7164, 0.7533], ["O", "4a", 0.013, 0.5307, 0.1889], ["O", "4a", 0.2127, 0.6589, 0.9364]], "relaxed_in": "r²SCAN", "starting_structure": "a calculated one from the Alexandria database"}, "values": {"electron_frohlich_coupling": 0.98, "electron_polaron_binding_meV": 66, "electron_polaron_mass_m_e": 0.65, "hole_frohlich_coupling": 1.16, "hole_polaron_binding_meV": 78, "hole_polaron_mass_m_e": 1.3, "mean_longitudinal_polar_phonon_meV": 66}, "ground_state": {"method": "r²SCAN", "program": "dft", "energy_above_hull_meV_per_atom": 190, "magnetic_order": "none"}, "notes_on_the_results": {"notes": ["ε∞ is 6.38 and ε₀ is 13.5, and 1/ε∞ − 1/ε₀, as a mean over directions, is 0.0834. The longitudinal polar modes that screen most lie between 52 and 81 meV.", "Electrons, at Γ: the conductivity mass is 0.54, and α uses ⟨√m⟩² = 0.63. Summed over the polar modes, α is 0.98, and with a mean phonon of 66 meV the length √(ħ/2mω) is 9.6 Å. The polaron is bound by 65.8 meV, and its mass is 0.65. With the band's anisotropy, the coupling adds to the polaron's mass, to first order, as α = 1.08 would in a round band. By direction and band, the masses run from about 0.31 to 1.4 or more, so one mass stands for them only roughly.", "Holes, at a point near k = (0, 0.07, 0): the conductivity mass is 1.1, and α uses ⟨√m⟩² = 0.88. Summed over the polar modes, α is 1.16, and with a mean phonon of 66 meV the length √(ħ/2mω) is 8.1 Å. The polaron is bound by 78.2 meV, and its mass is 1.3. By direction and band, the masses run from about 0.44 to 1.6 or more, so one mass stands for them only roughly.", "Each band within 0.12 eV of an edge is calculated out to 0.4 Å⁻¹ from it, and interpolated smoothly between the calculated directions. The conductivity mass is from the carriers' mean squared speed in those bands, by Boltzmann's weights. Their kT is set to two fifths of the phonons' energy, so that a parabolic band's current would be carried at that energy.", "For the coupling and the range of masses, a band is taken as a parabola in each direction, which understates α and the polaron's mass where it flattens further out. Where it doesn't reach the phonons' energy, the parabola is fitted where it comes nearest to that, and is rough. In the coupling, a split-off band counts by its Boltzmann factor at 300 K, or is left out if it's over 0.04 eV away and flat in some direction. A polaron's mass is the conductivity mass times the factor that Feynman's whole solution gives for the ellipsoid that best fits its band.", "With so narrow a calculated gap, ε∞ and a light band's mass can be far off, and the polarons' values with them.", "The remaining notes are on the crystal's structure and ground state.", "Another structure of this formula, one built by analogy with a form of PbO, in space group Pca2_1, whose strongest bonds, judged by their lengths, form layers, lies 47 meV per atom below the crystal."]}, "run_times": {"this_property": ["r²SCAN DFPT Γ-point phonons, permittivity and Born charges with their ground state (16 atoms, 100 k-points, further k-points of its own for the field's response): 11 min on 4 vCPUs (Intel Xeon Platinum 8488C).", "r²SCAN single point with band energies, 2 runs (16 atoms, 48 k-points): 35 s (bands at 98 k-points) and 39 s (bands at 56 k-points) on 4 vCPUs (Intel Xeon 6975P-C).", "Together these used 48 vCPU-minutes."]}}